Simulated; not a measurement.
{"formula": "TaON", "space_group": "C2/m", "property": "electronic permittivity and Born charges", "method": {"name": "HSE06 perturbation theory, with the ions held, on the structure from r²SCAN", "program": "dft", "known_error": "In our tests of HSE06 on 19 crystals without moments, the electronic permittivity was typically 2% from the measured one, and at worst 35% too low."}, "notes": ["The indices and the reflectance, at normal incidence, hold well below the gap and above the vibrations, and the polarisability is by Clausius and Mossotti's relation. A single permittivity is a mean over directions, and the single index and the reflectance follow from the mean electronic permittivity. The principal indices are listed lowest first, and the birefringence is their spread.", "Tensors have x along a and y in the plane of a and b, and a Born tensor is that of the atom at its site's listed position, with a row for each direction of the field. An element's sites are numbered in the structure's order.", "The structure's stability wasn't tested in HSE06.", "The values leave out spin–orbit coupling.", "The remaining notes are on the crystal's structure and ground state.", "A real form can lie above another if it is made at high pressure or temperature. DFT can also misrank two forms, as r²SCAN puts rutile above anatase, and hcp Co above bcc.", "The gap in r²SCAN is typically 20 to 30% too narrow, by our tests."], "structure": {"cell": {"a": 13.062, "b": 3.857, "c": 6.722, "beta": 107.68}, "sites": [["Ta", "4i", 0.1023, 0, 0.2078], ["Ta", "4i", 0.1885, 0, 0.8049], ["O", "4i", 0.1403, 0, 0.5065], ["O", "4i", 0.3649, 0, 0.7893], ["N", "4i", 0.0543, 0, 0.863], ["N", "4i", 0.2586, 0, 0.1476]], "relaxed_in": "r²SCAN", "starting_structure": "a measured one from the Crystallography Open Database"}, "values": {"electronic_permittivity": 6.14, "refractive_index": 2.48, "principal_refractive_indices": [2.394, 2.427, 2.606], "birefringence": 0.212, "reflectance_below_the_gap": 0.181, "electronic_polarisability_Å3_per_formula_unit": 6.08, "electronic_permittivity_tensor": [[6.79, 0, -0.07], [0, 5.89, 0], [-0.07, 0, 5.74]], "born_charges_e": [{"site": "Ta1", "mean": 7.37, "tensor": [[7.52, 0, 0.4], [0, 7.07, 0], [0.24, 0, 7.51]]}, {"site": "Ta2", "mean": 6.91, "tensor": [[7.03, 0, -0.53], [0, 6.65, 0], [-0.58, 0, 7.05]]}, {"site": "O1", "mean": -3.39, "tensor": [[-1.14, 0, 0.22], [0, -1.26, 0], [0.19, 0, -7.78]]}, {"site": "O2", "mean": -3.23, "tensor": [[-2.61, 0, 0.12], [0, -5.76, 0], [0.2, 0, -1.33]]}, {"site": "N1", "mean": -3.8, "tensor": [[-7.41, 0, 0.06], [0, -1.06, 0], [-0.08, 0, -2.92]]}, {"site": "N2", "mean": -3.86, "tensor": [[-3.4, 0, -0.28], [0, -5.65, 0], [0.04, 0, -2.53]]}]}, "ground_state": {"method": "r²SCAN", "program": "dft", "energy_above_hull_meV_per_atom": 42, "magnetic_order": "none"}, "notes_on_the_results": {"notes": ["The remaining notes are on the crystal's structure and ground state.", "The crystal lies 42 meV per atom above another structure of this formula, a measured one (COD 1525454) in space group P2_1/c."]}, "run_times": {"this_property": ["HSE06 single point (12 atoms, 36 k-points): 20 s on 16 vCPUs (AMD EPYC).", "HSE06 DFPT permittivity and Born charges with their ground state (12 atoms, 36 k-points, 48-point k-mesh for the field's response in a reduced basis, 12-point k-mesh for the exact exchange in that response): 21 min on 32 vCPUs (Intel Xeon).", "Together these used 11 vCPU-hours."]}}